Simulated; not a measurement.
{"formula": "NaTl2MnCl5", "space_group": "Cmc2_1", "property": "Bader charges", "method": {"name": "r²SCAN+U+rVV10 (U = 1.7 eV on Mn), with Bader's analysis of the density", "program": "our DFT code", "known_error": "In our tests on over 100 crystals, our DFT code's and VASP's mean charges of an element differed by 0.01 e in the median, and by about 0.3 e at most, in perchlorates, where our DFT code's match a calculation with all the electrons."}, "notes": ["Sites are numbered by element in the order of the structure's list, and are given only where an element's atoms differ by 0.05 e or more.", "A Bader charge is not an oxidation state: in a salt it's usually smaller, and in an alloy it also counts how the atoms share the space.", "Our own script averages the atoms' charges, and gives any maximum of the density on a bond between two like atoms of a non-metal or metalloid to those atoms.", "The values leave out spin–orbit coupling.", "The remaining notes are on the crystal's structure and ground state.", "In our tests on five chlorides and bromides, the gap in r²SCAN with a U was up to 1.5 eV too narrow.", "With spin–orbit coupling a gap in r²SCAN+U+rVV10 is usually too narrow, so it needn't be nearer the real one than the gap without.", "r²SCAN+U+rVV10 can choose the wrong magnetic order, or give one to a crystal that really has none."], "caution": "The crystal's structure or ground state is in some doubt; see the notes after the results.", "structure": {"cell": {"a": 3.913, "b": 17.185, "c": 14.131}, "sites": [["Na", "4a", 0, 0.0224, 0], ["Tl", "4a", 0, 0.3528, 0.1608], ["Tl", "4a", 0, 0.406, 0.7828], ["Mn", "4a", 0, 0.2888, 0.4385], ["Cl", "4a", 0, 0.0113, 0.6783], ["Cl", "4a", 0, 0.143, 0.4657], ["Cl", "4a", 0, 0.1843, 0.0551], ["Cl", "4a", 0, 0.2266, 0.8183], ["Cl", "4a", 0, 0.4319, 0.3914]], "relaxed_in": "r²SCAN+U+rVV10 (U = 1.7 eV on Mn)", "starting_structure": "a calculated one from the Alexandria database"}, "values": {"mean_charges_e": {"Na": 0.87, "Tl": 0.74, "Mn": 1.46, "Cl": -0.76}, "charges_of_unlike_sites_e": {"Cl1": -0.74, "Cl2": -0.77, "Cl3": -0.78, "Cl4": -0.75, "Cl5": -0.79}, "mean_basin_volumes_Å3": {"Na": 9.5, "Tl": 30.6, "Mn": 11.8, "Cl": 31.0}}, "ground_state": {"method": "r²SCAN+U+rVV10", "program": "our DFT code", "energy_above_hull_meV_per_atom": 56, "magnetic_order": "antiferromagnetic", "kind_of_order_is_decided_in_this_method": false}, "notes_on_the_results": {"notes": ["The remaining notes are on the crystal's structure and ground state.", "The magnetic order is undecided, since the lowest states are too close to rank with confidence."]}, "run_times": {"this_property": ["Our DFT code, r²SCAN+U+rVV10 single point with Bader charges (18 atoms, 96 k-points, spin-polarised): 82 s on 16 vCPUs (Intel Xeon)."]}}